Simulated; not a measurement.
{"title": "SiCl₂* → SiCl* + Cl*, bridging neighbouring atoms of two dimers in one row (Si and Si) on Si(001)-2×1", "sort": "decomposition of an adsorbed fragment", "process": "epitaxy on Si from the vapour, or its doping, pretreatment or contamination", "equation": "SiCl₂* → SiCl* + Cl*", "surface": "Si(001)-2×1: rows of dimers, eight to a cell. It is clean but for the reacting site. The site is neighbouring atoms of two dimers in one row (Si and Si), which the group bridges. In the equation, * marks a group on the surface.", "series": [{"series": "decomposition of an adsorbed fragment, as the reaction changes (crystal: Si; face: (001)-2×1; cover of the other sites: none; bridging neighbouring atoms of two dimers in one row (Si and Si))", "what_changes": "the reaction", "here": "SiCl₂* → SiCl* + Cl*"}, {"series": "decomposition of an adsorbed fragment, as the site changes (reaction: SiCl₂* → SiCl* + Cl*; crystal: Si; face: (001)-2×1; cover of the other sites: none)", "what_changes": "the site", "here": "bridging neighbouring atoms of two dimers in one row (Si and Si)"}, {"series": "decomposition of an adsorbed fragment, as the crystal changes (reaction: SiCl₂* → SiCl* + Cl*; face: (001)-2×1; cover of the other sites: none; site: neighbouring atoms of two dimers in one row, bridged)", "what_changes": "the crystal", "here": "Si, bridging neighbouring atoms of two dimers in one row (Si and Si)"}, {"series": "decomposition of an adsorbed fragment, as the crystal changes (reaction: SiCl₂* → SiCl* + Cl*; face: (001)-2×1; cover of the other sites: none; strain: that of growth on Si; bridging neighbouring atoms of two dimers in one row (Si and Si))", "what_changes": "the crystal", "here": "Si"}, {"series": "decomposition of an adsorbed fragment, as the top layers change (reaction: SiCl₂* → SiCl* + Cl*; crystal: Si; face: (001)-2×1; cover of the other sites: none; site: neighbouring atoms of two dimers in one row, bridged)", "what_changes": "the top layers", "here": "the crystal's own, bridging neighbouring atoms of two dimers in one row (Si and Si)"}], "method": {"slab": "The slab has 7 atomic layers, and was built at the bulk's r²SCAN+rVV10 lattice constants. Its lowest two layers are held, as is the underside's ending of H. The top's reconstruction and cover were chosen, and weren't tested against others. For this record DFT relaxed all but the 64 held atoms of the slab's 147 (Si₁₁₃H₃₂Cl₂), in a periodic cell of 15.37 by 15.37 Å at 90° (2.36 nm²) that is 25 Å high.", "dft": "Plane-wave PAW DFT in our DFT code, with a cutoff of 510 eV (around which the plane waves fade out), the single k-point (0.25, 0.25), Gaussian smearing of 0.02 eV and a dipole correction. Structures were converged on r²SCAN+rVV10's own forces, to 0.03 eV/Å unless a doubt says otherwise, by our optimiser, in which a learned potential only chooses the next point. Each energy is then a single point with a search for lower electronic states, magnetic ones included. The values in HSE06-D3(BJ), rev-vdW-DF2 and RPBE are such single points on r²SCAN+rVV10's structures, and not those methods' own minima or saddles. RPBE has no dispersion term, so can put a state that dispersion binds, as it does a large adsorbed molecule, far too high.", "search": "Paths were searched with the potential PET-MAD (PET-MAD-S 1.6, learned from r²SCAN without spin), with D3(BJ) added. From 4 choices of reacting atoms it relaxed 101 poses with the bonds half made, tried to climb from 7 of them to saddles, and drove the bonds from 10 other starts, and found 17 paths, repeats included. The choices were of these sorts: the group's Cl moves to a surface Si atom that is bonded to its site; the group's Cl moves to a surface Si atom that is three or more bonds from its site. 5 of the lowest paths were then tried in DFT. The record gives one that runs downhill from the gas if there is one, and otherwise the lowest, preferring those without side reactions. Each saddle has a negative curvature in DFT, and was followed down on both sides. A lower path, or another reaction altogether, may exist.", "zero_point_terms": "They are harmonic, from the vibrations of 8 atoms at and around the reacting bonds, with all the others held. Each is for r²SCAN+rVV10's own states, and needn't suit a method whose value is between others. ", "warnings": "The optimiser's points go through the program's interface for dynamics, which can warn of a trajectory's energy whenever the search jumps to an unrelated structure. A real change of electronic state at a given structure shows against its single point, and is then listed as a doubt."}, "known_errors": ["This sort of step missed our check against measurements. Against a barrier that we estimated from the measured lifetime of SiH₃ on Si(001) and an assumed prefactor, with zero-point terms added and the lowest of our mechanisms, r²SCAN+rVV10 was 0.34 eV too low (36% of its size). On the same structures the error was 0.34 eV (37%) in HSE06-D3(BJ), 0.53 eV (56%) in rev-vdW-DF2, 0.40 eV (43%) in RPBE.", "In 94 random steps of this kind, a second search with two to four times the tries found a path more than 0.1 eV lower, or one with no barrier, in 6, where barriers averaged 1.0 eV. Six slower ones hadn't ended, and neither search can find a mechanism that wasn't among its routes.", "On our structures, mostly of non-metals, VASP's single points repeated 133 of r²SCAN+rVV10's barriers to 0.008 eV on average (1% of their mean size), and 159 reaction energies to 0.012 eV (1%). A finer k-mesh moved such values by under 0.01 eV on average (under 1%), and by 0.17 eV at most.", "Energies are electronic ones, extrapolated to no smearing, with no zero-point, thermal or entropy terms and no spin–orbit coupling. They hold for this slab and coverage, and the slab's size wasn't varied for this case."], "doubts": ["Some of these results are doubtful; see the notes after them."], "reacting_bonds": {"site_and_mechanism": "the group's Cl moves to a surface Si atom that is bonded to its site", "bonds_to_form": ["Cl147–Si12"], "bonds_to_break": ["Si145–Cl147"]}, "outcome": "One saddle was found on the path.", "values": [{"quantity": "barrier", "definition": "The energy of the saddle less that of the surface before the step. The path itself starts 0.14 eV above the latter, and no barrier between those two was calculated.", "eV": {"r²SCAN+rVV10": 0.57, "HSE06-D3(BJ)": 0.58, "rev-vdW-DF2": 0.27, "RPBE": 0.29}, "agreement": "The slab's 3 methods with dispersion span 0.31 eV, or 54% of r²SCAN+rVV10's value.", "zero_point_term_to_add_eV": {"r²SCAN+rVV10": -0.02}}, {"quantity": "reverse barrier", "definition": "The energy of the saddle less that of the path's end.", "eV": {"r²SCAN+rVV10": 0.83, "HSE06-D3(BJ)": 0.84, "rev-vdW-DF2": 0.73, "RPBE": 0.61}, "agreement": "The slab's 3 methods with dispersion span 0.11 eV, or 13% of r²SCAN+rVV10's value.", "zero_point_term_to_add_eV": {"r²SCAN+rVV10": -0.01}}, {"quantity": "reaction energy", "definition": "The energy of the path's end less that of the surface before the step. It's negative where the step releases energy. The product is the minimum in which this path ends, and may not be the lowest.", "eV": {"r²SCAN+rVV10": -0.25, "HSE06-D3(BJ)": -0.26, "rev-vdW-DF2": -0.46, "RPBE": -0.32}, "agreement": "The slab's 3 methods with dispersion agree on the sign, and span 0.21 eV, or 84% of r²SCAN+rVV10's value. RPBE, without dispersion, has the same sign as r²SCAN+rVV10.", "zero_point_term_to_add_eV": {"r²SCAN+rVV10": 0.0}}], "rate_constants": {"about": "log₁₀ of rates in s⁻¹ over one saddle at one site, by harmonic transition-state theory. Each takes its method's energies, and r²SCAN+rVV10's quantum vibrations of the atoms that the zero-point terms cover, with those under 50 cm⁻¹ raised to that. The spread is that of the methods with dispersion. It isn't the whole error, since tunnelling, other paths, anharmonic motion and the other atoms' entropy are left out. None is given where a barrier is too low for the theory, or from a molecule that the method binds by under 3kT. They haven't been checked against measurements, and aren't rates of growth or etching.", "tables": [{"of": "From the surface before the step over the saddle.", "rates": [{"celsius": 400, "log10_per_second": {"r²SCAN+rVV10": 8.2, "HSE06-D3(BJ)": 8.2, "rev-vdW-DF2": 10.5, "RPBE": 10.3}, "spread_in_decades": 2.3}, {"celsius": 600, "log10_per_second": {"r²SCAN+rVV10": 9.2, "HSE06-D3(BJ)": 9.2, "rev-vdW-DF2": 11.0, "RPBE": 10.8}, "spread_in_decades": 1.8}, {"celsius": 800, "log10_per_second": {"r²SCAN+rVV10": 9.8, "HSE06-D3(BJ)": 9.8, "rev-vdW-DF2": 11.2, "RPBE": 11.1}, "spread_in_decades": 1.4}, {"celsius": 1000, "log10_per_second": {"r²SCAN+rVV10": 10.3, "HSE06-D3(BJ)": 10.2, "rev-vdW-DF2": 11.4, "RPBE": 11.4}, "spread_in_decades": 1.2}]}, {"of": "Backwards from the path's end over the saddle. ", "rates": [{"celsius": 400, "log10_per_second": {"r²SCAN+rVV10": 6.2, "HSE06-D3(BJ)": 6.1, "rev-vdW-DF2": 6.9, "RPBE": 7.8}, "spread_in_decades": 0.8}, {"celsius": 600, "log10_per_second": {"r²SCAN+rVV10": 7.6, "HSE06-D3(BJ)": 7.5, "rev-vdW-DF2": 8.2, "RPBE": 8.9}, "spread_in_decades": 0.7}, {"celsius": 800, "log10_per_second": {"r²SCAN+rVV10": 8.5, "HSE06-D3(BJ)": 8.4, "rev-vdW-DF2": 8.9, "RPBE": 9.5}, "spread_in_decades": 0.5}, {"celsius": 1000, "log10_per_second": {"r²SCAN+rVV10": 9.1, "HSE06-D3(BJ)": 9.0, "rev-vdW-DF2": 9.5, "RPBE": 10.0}, "spread_in_decades": 0.5}]}]}, "notes": ["Si145–Cl147 parted between intermediate 1 and the path's end, along a rough scan that rose by 0.01 eV at most and stayed below the highest saddle.", "Where two minima follow each other on the path, the saddle between them wasn't located. They can differ in conformation or in bonding.", "A separate search over sites and conformers found no product of this equation alone that lies more than 0.05 eV below this path's.", "HSE06-D3(BJ)'s values are less sure, since the program warned of the surface before the step, the saddle and the path's end (dispersion reference change)."], "states": {"about": "All of these are r²SCAN+rVV10's, unless a key names another method. An atom's number is its place in the cell, and a bonded neighbour is any atom within about 1.3 times the sum of the covalent radii, which at a saddle can be a mere contact. Energies count from the surface before the step, with any arriving gas far away. An imaginary wavenumber is from DFT's curvature along a direction that the optimiser's model gave, so its size is a lower limit. Bader's charges are left out where their basins were doubtful, and on a slab with covalent bonds between like atoms, where their signs can mislead. Löwdin's are on another scale, and are too positive by the electrons that their orbitals miss, as their mean shows. Atoms' moments are Hirshfeld's. A slab's gap and edges are those of the whole thin slab at its k-points, surface states and underside included, so they aren't the material's own. Those points omit Γ, so they can overstate even the slab's gap, and serve only to compare states. The dipole is the whole cell's, and is positive where its positive end is on top.", "in_order": [{"state": "the surface before the step", "is": "a minimum", "energy_eV": 0.0, "lengths_Å": {"Cl147–Si12": 4.46, "Si145–Cl147": 2.06}, "bonded_neighbours_Å": {"Si12": "Si28 2.32, Si24 2.34, Si11 2.39", "Si145": "Cl147 2.06, Cl146 2.07, Si11 2.40, Si15 2.42", "Cl147": "Si145 2.06"}, "loewdin_charges_e": {"Si12": 0.04, "Si145": 0.7, "Cl147": -0.21, "mean of all atoms": 0.04}, "moments_muB": {"cell": 0.0, "Si12": 0.56, "Si16": -0.55}, "gap_eV": {"r²SCAN+rVV10": 0.56, "HSE06-D3(BJ)": 0.91}, "band_edges_from_the_vacuum_eV": {"r²SCAN+rVV10": {"highest_filled": -5.31, "lowest_empty": -4.75}, "HSE06-D3(BJ)": {"highest_filled": -5.47, "lowest_empty": -4.56}}, "dipole_e_Å": -0.38}, {"state": "the path's start", "is": "a minimum", "energy_eV": 0.14, "lengths_Å": {"Cl147–Si12": 4.72, "Si145–Cl147": 2.06}}, {"state": "the saddle", "is": "a saddle", "energy_eV": 0.57, "lengths_Å": {"Cl147–Si12": 2.59, "Si145–Cl147": 2.24}, "angles_deg": {"Si145–Cl147–Si12": 86}, "imaginary_wavenumber_per_cm": 70, "bonded_neighbours_Å": {"Si12": "Si28 2.33, Si24 2.37, Si11 2.38, Cl147 2.59", "Si145": "Cl146 2.05, Cl147 2.24, Si11 2.37, Si15 2.48", "Cl147": "Si145 2.24, Si12 2.59"}, "loewdin_charges_e": {"Si12": 0.28, "Si145": 0.64, "Cl147": -0.14, "mean of all atoms": 0.04}, "gap_eV": {"r²SCAN+rVV10": 0.52, "HSE06-D3(BJ)": 0.87}, "dipole_e_Å": -0.27}, {"state": "intermediate 1", "is": "a minimum", "energy_eV": 0.56, "lengths_Å": {"Cl147–Si12": 2.27, "Si145–Cl147": 2.5}}, {"state": "the path's end", "is": "a minimum", "energy_eV": -0.25, "lengths_Å": {"Cl147–Si12": 2.08, "Si145–Cl147": 4.29}, "bonded_neighbours_Å": {"Si12": "Cl147 2.08, Si28 2.35, Si24 2.36, Si11 2.40", "Si145": "Cl146 2.07, Si11 2.35, Si15 2.38, Si27 2.59", "Cl147": "Si12 2.08"}, "loewdin_charges_e": {"Si12": 0.38, "Si145": 0.45, "Cl147": -0.23, "mean of all atoms": 0.04}, "gap_eV": {"r²SCAN+rVV10": 0.61, "HSE06-D3(BJ)": 0.99}, "dipole_e_Å": -0.36}]}, "structures": {"about": "Positions in Å of the reacting groups and the atoms that hold them, with the vacuum along +z. The slab is periodic in its plane, so two bonded atoms may be printed a cell apart. The minima and saddles are r²SCAN+rVV10's.", "the path's start": "Si11 8.40 7.87 14.96; Si12 10.71 7.74 14.49; Si15 8.51 11.34 14.97; Si24 11.45 5.66 13.81; Si27 7.84 9.63 13.50; Si28 11.49 9.76 13.74; Si145 7.88 9.62 16.53; Cl146 5.82 9.50 16.82; Cl147 8.76 9.55 18.39", "the saddle": "Si11 8.29 7.80 14.81; Si12 10.67 7.79 14.69; Si15 8.65 11.28 14.99; Si24 11.41 5.70 13.88; Si27 7.82 9.65 13.48; Si28 11.45 9.76 13.70; Si145 8.46 9.38 16.57; Cl146 7.44 9.35 18.35; Cl147 10.50 8.65 17.13", "the path's end": "Si11 8.55 7.76 14.87; Si12 10.94 7.73 14.89; Si15 8.65 11.44 14.88; Si24 11.42 5.70 13.80; Si27 7.83 9.61 13.53; Si28 11.48 9.72 13.77; Si145 7.80 9.60 16.12; Cl146 5.80 9.50 16.65; Cl147 11.59 7.73 16.87"}, "notes_on_the_results": {"doubts": ["A further relaxation, which began with an unpaired electron on each lone dangling bond, lowered the surface before the step by 0.28 eV in r²SCAN+rVV10, and the values use that form. The way to it wasn't calculated, and any other state with two such bonds may be too high by about as much."]}, "run_times": ["relaxations with the learned potential PET-MAD and D3(BJ) (147 atoms): 73 s on 8 vCPUs (AMD EPYC).", "r²SCAN+rVV10 relaxation in our DFT code, with the learned potential PET-MAD choosing the steps, 14 runs (147 to 149 atoms): 85 to 538 s each on 16 vCPUs (AMD EPYC, Intel Xeon).", "r²SCAN+rVV10 single point in our DFT code, with a search for lower electronic states, 15 runs (147 atoms): 211 to 628 s each on 16 vCPUs (AMD EPYC, Intel Xeon).", "search for the step's paths with the learned potential PET-MAD and D3(BJ) (147 atoms): 885 s on 16 vCPUs (AMD EPYC).", "r²SCAN+rVV10 search for saddles and their ends in our DFT code, with the learned potential PET-MAD choosing the steps (147 atoms): 1,503 s on 16 vCPUs (AMD EPYC).", "rev-vdW-DF2 single point in our DFT code, with a search for lower electronic states (147 atoms): 134 s on 16 vCPUs (AMD EPYC).", "RPBE single point in our DFT code, with a search for lower electronic states (147 atoms): 113 s on 16 vCPUs (AMD EPYC).", "HSE06-D3(BJ) single point in our DFT code, with a search for lower electronic states (147 atoms): 1,983 s on 16 vCPUs (Intel Xeon).", "rev-vdW-DF2 single points on 2 structures in our DFT code, with a search for lower electronic states (147 atoms): 200 s on 16 vCPUs (AMD EPYC).", "RPBE single points on 2 structures in our DFT code, with a search for lower electronic states (147 atoms): 315 s on 16 vCPUs (Intel Xeon).", "HSE06-D3(BJ) single points on 2 structures in our DFT code, with a search for lower electronic states (147 atoms): 2,214 s on 16 vCPUs (Intel Xeon).", "r²SCAN+rVV10 force constants by finite differences in our DFT code, 3 runs (147 atoms): 752 to 3,271 s each on 16 vCPUs (AMD EPYC, Intel Xeon).", "search for the lowest product with the learned potential PET-MAD and D3(BJ) (147 atoms): 367 s on 16 vCPUs (AMD EPYC)."]}